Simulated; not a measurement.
{"material": "amorphous Si₇₀Ge₂₀Sr₁₀ oxide", "nominal_atomic_percent": {"Ge": 6.9, "O": 65.52, "Si": 24.14, "Sr": 3.45}, "how_its_cells_were_made": "The learned potential PET-MAD-S 1.6 cooled 6 melts of about 100 atoms (starting temperature 4000 to 4400 K) at 88 to 98 K/ps, with its pressure corrected to DFT's, to 45% of their starting temperature, and then to 300 K in a few ps. VASP, in r²SCAN+rVV10 without spin, then relaxed each glass's atoms and volume at 0 K. Springs kept the hot anions from pairing. So fast a quench leaves more disorder than a real glass has, and the composition may really crystallise or unmix.", "cells": 6, "density": {"method": "The volume that VASP's r²SCAN+rVV10 gave after the learned potential's quench.", "known_error": "It was 4% from the measured density (root mean square) in 45 oxide glasses and dense films.", "g_per_cm3": 2.86}, "thermal_conductivity": {"method": "Calculated by the harmonic theory of Allen and Feldman, in r²SCAN+rVV10 without spin, by our plane-wave PAW DFT code. That relaxed each cell's atoms again at its volume, to 0.003 eV/Å, and found its force constants by perturbation theory, at 500 eV and Γ. They were interpolated to 4×4×4 wavevectors, with the long-ranged forces of the Born charges. A mode's diffusivity sums its couplings to the others by the heat flux, and we gave that sum's delta function a Gaussian's standard deviation of 1.4 meV, which is four spacings of the lower half of the modes. The modes have Bose–Einstein statistics, and the structure is frozen at every temperature. Anharmonicity, the long free paths of sound waves, any electrons' heat and a film's interfaces are left out.", "known_error": "It usually reads low, and it failed its check on films. For about 55 bulk oxide glasses at room temperature, it gave a median 0.8 of the measured value, and 0.65 to 1.1 for eight in ten. About a quarter of those were measured as diffusivities, which we multiplied by our own heat capacities. For 19 oxide and nitride films the median was 0.8 too, but that range was 0.5 to 1.6, and it predicted the changes between one laboratory's films no better than assuming none. In–Zn and In–Ga–Zn oxides read 0.45 to 0.75, and no oxide of Hf or Zr could be checked. Other temperatures are nearly unchecked, and the cold values can be much lower still, as Si₃N₄'s was at 100 K.", "numerical_tests": "In tests on three to fourteen oxide cells each, other k-points, a higher cutoff or HSE06 moved the value at 300 K by under 2%. Twice the atoms moved Al₂O₃'s by 2%, and SiO₂'s by −1 ± 8%. VASP's force constants, with our own sum, agreed within 3% in two cells.", "cautions": ["Some of these results are doubtful; see the notes after them."], "at_300_k_w_per_m_k": 0.743, "its_standard_error_over_the_cells": 0.02, "by_cell_at_300_k_w_per_m_k": {"1": 0.69, "2": 0.723, "3": 0.803, "4": 0.751, "5": 0.672, "6": 0.817}, "thermal_diffusivity_at_300_k_mm2_per_s": 0.419, "by_temperature_w_per_m_k": {"100 K": 0.407, "150 K": 0.542, "200 K": 0.632, "250 K": 0.695, "300 K": 0.743, "400 K": 0.808, "500 K": 0.85, "600 K": 0.877}, "notes_on_the_results": {"cautions": ["In cell 6, some interpolated modes away from Γ are imaginary, and are left out."]}}, "minimum_thermal_conductivity": {"method": "Cahill and Pohl's formula, for comparison, with the speeds of sound from Voigt's averages of VASP's r²SCAN+rVV10 elastic constants. For those a learned potential proposed how the ions follow a strain.", "known_error": "For about 75 oxides and nitrides, the value at 300 K was a median 1.0 times the measured one, and 0.7 to 1.6 for eight in ten. Such cells' Young's moduli average about a fifth under the measured ones, so the speeds are probably a tenth low.", "longitudinal_and_transverse_speeds_km_per_s": [5.13, 3.05], "at_300_k_w_per_m_k": 0.93, "at_high_temperature_w_per_m_k": 1.0}, "thermodynamics": {"method": "Our harmonic sums over the same r²SCAN+rVV10 modes of our DFT code, at constant volume.", "known_error": "They weren't checked against measurements. They leave out anharmonicity, expansion, the glass transition and the configurational entropy.", "heat_capacity_j_per_g_k": {"100 K": 0.243, "150 K": 0.366, "200 K": 0.467, "250 K": 0.55, "300 K": 0.62, "400 K": 0.724, "500 K": 0.793, "600 K": 0.84}, "vibrational_entropy_at_300_k_j_per_k_and_mole_of_atoms": 16.1, "zero_point_energy_mev_per_atom": 95.5}, "vibrations": {"method": "Our sums over the same harmonic r²SCAN+rVV10 modes and Allen–Feldman diffusivities of our DFT code, with the cells pooled. A participation ratio is 1 where all atoms share a mode's energy equally.", "known_error": "They weren't checked against measurements. In four cells of various glasses, VASP's wavenumbers agreed within about 5 cm⁻¹ (root mean square). So small a cell describes the lowest band poorly, and overstates a localised mode's participation ratio.", "columns": ["per cent of the modes", "their mean diffusivity in mm²/s", "per cent of the conductivity at 300 K", "their mean participation ratio at Γ", "per cent of the infrared intensity at Γ, by the Born charges of every cell"], "by_wavenumber_per_cm": {"0 to 100": [7.9, 0.745, 22.2, 0.33, 0.3], "100 to 200": [13.6, 0.622, 30.6, 0.41, 1.1], "200 to 300": [12.9, 0.444, 19.3, 0.45, 2.5], "300 to 400": [12.5, 0.321, 12.2, 0.42, 6.0], "400 to 500": [10.8, 0.261, 7.4, 0.39, 8.8], "500 to 600": [6.3, 0.165, 2.3, 0.28, 3.8], "600 to 700": [5.9, 0.177, 1.9, 0.26, 3.9], "700 to 800": [5.9, 0.179, 1.5, 0.23, 5.2], "800 to 900": [4.8, 0.085, 0.5, 0.11, 8.3], "900 to 1000": [5.0, 0.125, 0.5, 0.11, 20.5], "1000 to 1100": [8.1, 0.182, 0.9, 0.18, 26.5], "1100 to 1200": [5.3, 0.253, 0.6, 0.15, 11.1], "1200 to 1300": [1.1, 0.141, 0.1, 0.05, 2.1]}}, "dielectric_response": {"method": "Perturbation theory in r²SCAN+rVV10 by our DFT code, on a shifted 2×2×2 mesh, with the ions' part from the harmonic modes at Γ. One soft mode can dominate that part in a cell, so these are medians over every cell.", "known_error": "These weren't themselves checked against measurements. In 356 oxide cells both constants were a median 2% above those of a method in VASP, whose static constant erred by about 25% against measured oxides. That one was 1.6 to 1.8 times too high for five of nine films with much La or Zr, and only 0.4 to 0.6 of the four highest measured constants, those of Nb₂O₅, SrTa₂O₆, LaLuO₃ and a bismuth borate.", "electronic_dielectric_constant": 2.37, "static_dielectric_constant": 5.43, "mean_born_charges_e": {"Ge": 3.23, "O": -1.66, "Si": 3.24, "Sr": 2.41}}, "run_times": ["r²SCAN+rVV10 relaxation, perturbation theory with a field and Allen–Feldman sums in our DFT code, 6 runs (99 to 102 atoms): 420 to 583 s each on 16 vCPUs (AMD EPYC)."]}